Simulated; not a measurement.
{"formula": "Lu2Ti2O7", "space_group": "Fd-3m", "property": "core-level binding energy in X-ray photoemission", "of": {"line": "O 1s"}, "method": {"name": "HSE06 without the valence electrons' spin–orbit coupling, with a core electron taken out of one atom in a supercell of 88 atoms, and the valence electrons relaxed (ΔSCF)", "program": "dft", "known_error": "In our tests without moments, this calculation in HSE06 missed 25 measured lines of B to Ti by 0.45 eV on average, mostly on the low side."}, "notes": ["The hole leaves the supercell charged. The DFT code adds 0.37 eV for its periodic images, with the electrons' permittivity of 5.5 that it gives in r²SCAN.", "Counted from the valence band's top, an energy tells as much of that top as of the atom's charge, and a spectrum that is counted from the Fermi level would lie higher.", "The sites of O are numbered as the structure lists them, and a value without a site is the mean over its atoms.", "The energies are the calculation's own, with no measured line to set their scale. In the supercell, the DFT code's search for a lower state of the electrons was off. Satellites, vibrations and surfaces are left out.", "The remaining notes are on the crystal's structure and ground state.", "A real form can lie above another if it is made at high pressure or temperature. DFT can also misrank two forms, as r²SCAN puts rutile above anatase, and hcp Co above bcc.", "In a wide-gap oxide of Ti, V, Nb, Ta, Mo or W, the gap in r²SCAN is typically 0 to 15% below the measured edge of absorption, by our tests."], "values": {"binding_energy_from_the_valence_band_top_eV": 526.45, "binding_energy_from_the_valence_band_top_by_site_eV": {"O1": 527.01, "O2": 526.35}, "counted_from": "the valence band's top"}, "structure": {"origin_choice": 2, "cell": {"a": 9.999}, "sites": [["Lu", "16c", 0, 0, 0], ["Ti", "16d", 0.5, 0.5, 0.5], ["O", "8a", 0.125, 0.125, 0.125], ["O", "48f", 0.4179, 0.125, 0.125]], "relaxed_in": "r²SCAN", "starting_structure": "a calculated one from the Materials Project"}, "ground_state": {"method": "r²SCAN", "program": "dft", "energy_above_hull_meV_per_atom": 19, "magnetic_order": "none"}, "notes_on_the_results": {"notes": ["The same calculation in plain r²SCAN gives a mean of 527.85 eV. Part of that difference is the core's own, and alike in all of the element's crystals.", "The remaining notes are on the crystal's structure and ground state.", "The crystal lies 19 meV per atom above another structure of this formula, one built by analogy with a form of Tb₂Ti₂O₇, in space group P2_1."]}, "run_times": {"this_property": ["HSE06 single point (22 atoms, 16 k-points): 11 s on 16 vCPUs (AMD EPYC).", "r²SCAN DFPT permittivity and Born charges with their ground state (22 atoms, 4×4×4 k-mesh, 4×4×4 k-mesh for the density and further k-points of its own for the field's response): 15 s on 16 vCPUs (AMD EPYC).", "pydefect, image-charge correction: 2 s on 4 vCPUs (AMD EPYC).", "HSE06 ΔSCF core-level binding energy from a ground state and a spin-polarised core-hole run (88 atoms, 4 k-points): 28 min on 16 vCPUs (AMD EPYC).", "HSE06 ΔSCF core-level binding energy from a ground state and a spin-polarised core-hole run (88 atoms, 4 k-points): 19 min on 32 vCPUs (AMD EPYC).", "r²SCAN single point (22 atoms, 16 k-points): 6 s on 4 vCPUs (AMD EPYC).", "r²SCAN ΔSCF core-level binding energy from a ground state and a spin-polarised core-hole run, 2 runs (88 atoms, 4 k-points): 50 to 62 s each on 16 vCPUs (AMD EPYC).", "Together these used 18 vCPU-hours."]}}